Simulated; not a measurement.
{"title": "The residual resistivity of Mo (bcc) with Pd on sites of Mo, 12.0 for each 100 of all its sites", "composition, at.%": {"Mo": 88.0, "Pd": 12.0}, "the perfect crystal": "Mo (bcc), Im-3m (229)", "series": ["The residual resistivity of Mo (bcc) with Pd on sites of Mo", "The residual resistivity of Mo (bcc) with defects, about 12 for each 100 of all the crystal's sites", "The residual resistivity of metals with Pd on sites of the host, about 12 for each 100 of all the crystal's sites"], "method": "The Kubo–Greenwood formula, summed by our own script on the levels and velocities of plane-wave PAW DFT in VASP 6.6.1, in r²SCAN, PBEsol and LDA, all on structures that PBEsol relaxed at 400 eV on 2×2×2 k-points. Each method has one self-consistent run on each cell, on 8 other inequivalent k-points, at 400 eV, with a Gaussian smearing of 0.1 eV and the PBE PAW datasets Mo and Pd. These cells have no spin, since PBEsol, begun with parallel moments, had kept none over 0.15 μB by the end of its relaxation, though its iterations can lose weak ones. A periodic cell conducts perfectly by itself, so each one's conductivity, as a mean over directions, was summed with an added scattering rate η of 0.1 to 0.5 eV (a Lorentzian's half width), and fitted to 1/(ρ + aη) + cη. The result is the cells' mean ρ, and the extrapolation is our own. The atoms are at rest, so it leaves out phonons, as well as grain boundaries, surfaces, spin–orbit coupling and localisation beyond the cell.", "structures found by": "Three supercells of different shapes each had 200 Mo sites. In each, 24 random Mo atoms were replaced by Pd. Each cell was shaken and relaxed on the learned potential PET-MAD, and PBEsol then relaxed its atoms and its cell. The disorder is frozen in, and wasn't annealed. We didn't calculate whether the crystal would hold so much, or would hold it in this form, so a real film may instead have other defects, clusters or a second phase.", "our tests": "We compared about 680 of our results with about 3 defects for each 100 sites, in PBEsol, with the dilute limit by another method and program, which they needn't match exactly. In hosts with ample carriers, about 530 defects with no spin gave a median of 0.99 times that limit, with four fifths between 0.78 and 1.22 times, and all between 0.3 and 2.5. Another 70 weak scatterers, whose limit is under 5 µΩ·cm, gave 0.8 to 2.3 times, and 34 that were run with spin 0.2 to 1.9. In semimetals and other hosts with few carriers, 46 gave 0.1 to 3.3 times. That leaves out the cases that we call unresolved and ten whose guests lay in another place, and no larger amount was compared. The functionals share these errors, so their spread is no bound on them.", "lab check": "This method narrowly passed its lab check on crystals. r²SCAN (or PBEsol, for three with moments) was off by a factor of 1.32 on average, where our limit for passing is 1.35, against the measured residual resistivities of 21 crystals with 2 to 26% of vacancies or solutes. It gave 0.6 to 1.3 times the measured value, but 3.5 times for one nitride whose perfect crystal is unstable. It put in the right order all ten pairs that differ only in amount, and whose measured values differ by over 20%. None had interstitials or exchanged atoms, and none was of NiAl, TiN, Ru, Mo, Rh or Ir.", "results": {"r²SCAN": {"the residual resistivity, in µΩ·cm": 56.7, "the same from each cell alone, µΩ·cm": [60.2, 56.2, 53.7], "the same from η of 0.2 to 0.6 eV, µΩ·cm": 57.9, "the same for the perfect crystal, which should give zero, µΩ·cm": 0.1, "states at the Fermi level, per eV and atom": 0.7, "the perfect crystal's states there": 0.52}, "PBEsol": {"the residual resistivity, in µΩ·cm": 56.3, "the same from each cell alone, µΩ·cm": [59.0, 55.9, 53.9], "the same from η of 0.2 to 0.6 eV, µΩ·cm": 57.2, "the same for the perfect crystal, which should give zero, µΩ·cm": 0.1, "states at the Fermi level, per eV and atom": 0.75, "the perfect crystal's states there": 0.57}, "LDA": {"the residual resistivity, in µΩ·cm": 55.7, "the same from each cell alone, µΩ·cm": [58.6, 55.2, 53.5], "the same from η of 0.2 to 0.6 eV, µΩ·cm": 56.7, "the same for the perfect crystal, which should give zero, µΩ·cm": 0.1, "states at the Fermi level, per eV and atom": 0.76, "the perfect crystal's states there": 0.57}}, "the methods' range, as % of their mean": 2, "the resistivity over the number of defects for each 100 of all the sites, µΩ·cm": {"r²SCAN": 4.7, "PBEsol": 4.7, "LDA": 4.6}, "each element's rough share of the states at the Fermi level within the atoms' spheres, in r²SCAN, %": {"Mo": 87, "Pd": 13}, "the relaxed cells, in PBEsol": {"density, g/cm³": 10.7, "the perfect crystal's density, g/cm³": 10.5, "swelling over the perfect crystal with as many sites, % by volume (unsure by 0.5 points or more)": -0.4, "the largest principal strain of any cell against the perfect crystal, at equal volumes, % (unsure by up to 2 points)": 0.3, "rms move of the atoms from their sites, Å": 0.08, "shortest and typical distance from an atom of the first element to the nearest of the second, Å": {"Pd–Pd": [2.71, 2.95], "Pd–Mo": [2.64, 2.71], "Mo–Mo": [2.53, 2.64]}}, "the first cell": {"vectors, Å": [[-3.104, -6.242, -12.503], [3.103, -12.462, 6.24], [-14.011, -1.559, 4.699]], "atoms, Å": [["Mo", -9.42, -18.68, -3.21], ["Mo", -7.78, -17.19, -4.65], ["Mo", -6.34, -15.62, -6.21], ["Mo", -6.26, -18.72, -3.14], ["Mo", -4.69, -17.14, -4.67], ["Mo", -3.15, -15.63, -6.21], ["Mo", -1.5, -17.14, -4.68], ["Mo", -14.01, -14.04, -4.6], ["Mo", -14.03, -17.12, -1.52], ["Mo", -12.41, -15.74, -3.17], ["Mo", -10.88, -14.0, -4.64], ["Mo", -9.39, -12.49, -6.32], ["Mo", -7.72, -10.92, -7.81], ["Mo", -6.21, -9.33, -9.37], ["Mo", -4.67, -7.78, -10.99], ["Mo", -10.9, -17.18, -1.55], ["Mo", -7.76, -13.96, -4.69], ["Mo", -6.27, -12.44, -6.24], ["Mo", -4.68, -10.93, -7.8], ["Mo", -3.12, -9.33, -9.4], ["Mo", -7.77, -17.21, -1.54], ["Mo", -6.3, -15.58, -3.1], ["Mo", -4.69, -14.02, -4.74], ["Mo", -3.11, -12.43, -6.23], ["Mo", -1.6, -10.9, -7.87], ["Mo", -4.69, -17.14, -1.56], ["Mo", -3.16, -15.58, -3.14], ["Mo", -1.63, -14.07, -4.79], ["Mo", -0.06, -15.47, -3.11], ["Mo", -15.55, -9.27, -6.17], ["Mo", -14.0, -7.84, -7.81], ["Mo", -14.0, -10.9, -4.67], ["Mo", -12.39, -9.41, -6.21], ["Mo", -10.95, -7.8, -7.82], ["Mo", -12.43, -12.49, -3.25], ["Mo", -10.86, -10.93, -4.64], ["Mo", -7.73, -7.75, -7.85], ["Mo", -6.22, -6.21, -9.38], ["Mo", -12.39, -15.74, -0.02], ["Mo", -11.0, -14.01, -1.53], ["Mo", -9.32, -12.52, -3.13], ["Mo", -7.77, -10.93, -4.65], ["Mo", -6.28, -9.35, -6.25], ["Mo", -4.62, -7.8, -7.82], ["Mo", -3.18, -6.21, -9.32], ["Mo", -10.86, -17.12, 1.61], ["Mo", -9.33, -15.59, -0.06], ["Mo", -7.75, -13.98, -1.52], ["Mo", -6.19, -12.47, -3.11], ["Mo", -4.68, -10.91, -4.66], ["Mo", -3.16, -9.37, -6.22], ["Mo", -7.79, -17.17, 1.51], ["Mo", -6.23, -15.61, 0.03], ["Mo", -4.67, -14.02, -1.59], ["Mo", -3.07, -12.45, -3.11], ["Mo", -1.61, -10.91, -4.73], ["Mo", -3.13, -15.58, 0.0], ["Mo", -1.6, -14.04, -1.57], ["Mo", 0.01, -15.52, -0.02], ["Mo", -13.92, -7.81, -4.59], ["Mo", -12.51, -6.28, -6.27], ["Mo", -13.99, -11.11, -1.58], ["Mo", -12.47, -9.42, -3.05], ["Mo", -10.92, -7.79, -4.66], ["Mo", -9.34, -6.32, -6.25], ["Mo", -12.4, -12.43, -0.03], ["Mo", -10.86, -10.94, -1.6], ["Mo", -9.34, -9.34, -3.16], ["Mo", -7.75, -7.75, -4.63], ["Mo", -6.21, -6.24, -6.25], ["Mo", -4.67, -4.67, -7.8], ["Mo", -12.37, -15.62, 3.14], ["Mo", -10.96, -14.03, 1.55], ["Mo", -9.34, -12.47, -0.01], ["Mo", -7.77, -10.89, -1.55], ["Mo", -6.23, -9.34, -3.12], ["Mo", -4.68, -7.82, -4.74], ["Mo", -3.09, -6.17, -6.15], ["Mo", -9.29, -15.57, 3.09], ["Mo", -7.82, -14.0, 1.53], ["Mo", -6.2, -12.46, 0.02], ["Mo", -4.65, -10.91, -1.55], ["Mo", -3.12, -9.28, -3.13], ["Mo", -1.44, -7.89, -4.78], ["Mo", -4.68, -14.02, 1.49], ["Mo", -3.06, -12.45, 0.04], ["Mo", -1.57, -10.88, -1.56], ["Mo", -0.04, -9.51, -3.15], ["Mo", -1.55, -14.1, 1.57], ["Mo", 1.57, -14.06, 1.64], ["Mo", -15.61, -6.24, -3.18], ["Mo", -12.39, -6.2, -3.16], ["Mo", -10.9, -7.78, -1.61], ["Mo", -9.3, -6.18, -3.1], ["Mo", -7.74, -4.7, -4.71], ["Mo", -12.39, -12.41, 3.08], ["Mo", -10.82, -10.92, 1.58], ["Mo", -9.39, -9.35, -0.04], ["Mo", -7.79, -7.78, -1.54], ["Mo", -6.15, -6.22, -3.09], ["Mo", -4.68, -4.67, -4.71], ["Mo", -10.97, -14.01, 4.67], ["Mo", -9.32, -12.47, 3.1], ["Mo", -7.77, -10.89, 1.57], ["Mo", -6.24, -9.36, 0.02], ["Mo", -4.69, -7.84, -1.54], ["Mo", -1.58, -4.61, -4.7], ["Mo", -9.36, -15.59, 6.22], ["Mo", -7.91, -14.03, 4.67], ["Mo", -6.19, -12.5, 3.18], ["Mo", -4.69, -10.92, 1.55], ["Mo", -3.08, -9.29, -0.02], ["Mo", -1.4, -7.85, -1.58], ["Mo", -4.58, -14.12, 4.77], ["Mo", -1.56, -10.85, 1.54], ["Mo", 0.05, -9.43, 0.05], ["Mo", -1.46, -14.05, 4.73], ["Mo", -0.12, -12.45, 3.07], ["Mo", -12.42, -12.44, 6.33], ["Mo", -14.0, -4.7, -1.55], ["Mo", -14.14, -7.76, 1.54], ["Mo", -12.44, -6.29, 0.04], ["Mo", -10.92, -4.73, -1.52], ["Mo", -10.92, -7.78, 1.48], ["Mo", -9.32, -6.21, 0.05], ["Mo", -7.74, -4.71, -1.52], ["Mo", -6.28, -3.09, -3.11], ["Mo", -9.37, -9.24, 3.06], ["Mo", -7.79, -7.81, 1.52], ["Mo", -6.16, -6.24, 0.07], ["Mo", -4.68, -4.66, -1.55], ["Mo", -3.17, -3.19, -3.14], ["Mo", -10.95, -14.01, 7.71], ["Mo", -9.26, -12.48, 6.29], ["Mo", -7.89, -10.87, 4.62], ["Mo", -6.24, -9.33, 3.19], ["Mo", -4.65, -7.9, 1.57], ["Mo", -1.47, -4.61, -1.58], ["Mo", -7.79, -14.11, 7.82], ["Mo", -4.68, -10.88, 4.66], ["Mo", -3.16, -9.44, 3.1], ["Mo", -1.5, -7.82, 1.67], ["Mo", -0.08, -6.23, 0.05], ["Mo", -3.16, -12.47, 6.2], ["Mo", -1.51, -10.84, 4.74], ["Mo", -0.01, -9.41, 3.11], ["Mo", -0.04, -12.44, 6.26], ["Mo", 1.63, -10.9, 4.7], ["Mo", -13.97, -4.71, 1.56], ["Mo", -12.4, -6.27, 3.15], ["Mo", -10.94, -4.64, 1.54], ["Mo", -9.35, -3.08, -0.06], ["Mo", -12.5, -9.29, 6.33], ["Mo", -10.99, -7.88, 4.75], ["Mo", -7.79, -4.65, 1.55], ["Mo", -6.21, -3.11, 0.03], ["Mo", -10.86, -10.87, 7.7], ["Mo", -9.27, -9.2, 6.27], ["Mo", -7.84, -7.81, 4.59], ["Mo", -4.66, -4.57, 1.56], ["Mo", -3.11, -3.19, 0.03], ["Mo", -7.79, -10.79, 7.72], ["Mo", -4.52, -7.75, 4.66], ["Mo", -3.19, -6.19, 3.01], ["Mo", -1.52, -4.63, 1.58], ["Mo", 0.04, -3.12, 0.03], ["Mo", -0.04, -6.15, 3.11], ["Mo", -12.54, -3.06, 3.14], ["Mo", -12.36, -6.2, 6.25], ["Mo", -10.96, -4.59, 4.7], ["Mo", -9.37, -3.16, 3.11], ["Mo", -7.8, -1.58, 1.61], ["Mo", -7.84, -4.63, 4.64], ["Mo", -6.23, -3.15, 3.2], ["Mo", -4.68, -1.53, 1.57], ["Mo", -0.02, -18.67, -6.2], ["Pd", -1.59, -14.09, -7.84], ["Pd", -12.5, -12.5, -6.27], ["Pd", -12.42, -18.71, 0.09], ["Pd", -9.31, -15.53, -3.02], ["Pd", -13.96, -14.04, -1.59], ["Pd", -9.28, -9.32, -6.27], ["Pd", -1.55, -7.83, -7.75], ["Pd", 0.0, -12.52, -3.17], ["Pd", -6.25, -15.6, 3.14], ["Pd", 0.02, -12.48, 0.01], ["Pd", -14.0, -7.68, -1.61], ["Pd", -12.51, -9.39, -0.04], ["Pd", -3.09, -6.34, -3.14], ["Pd", -3.08, -12.48, 3.17], ["Pd", -12.51, -9.35, 3.05], ["Pd", -10.86, -10.84, 4.74], ["Pd", -3.08, -6.28, 0.01], ["Pd", -6.26, -12.51, 6.17], ["Pd", -9.46, -6.24, 3.15], ["Pd", -6.18, -6.26, 3.09], ["Pd", -1.56, -1.54, -1.59], ["Pd", -9.34, -12.47, 9.29], ["Pd", -6.19, -9.27, 6.17], ["Pd", -1.62, -7.78, 4.67]]}, "run_times": ["relaxations with the learned potential PET-MAD, and not DFT, 4 runs (200 atoms): 22 to 744 s each on 4 vCPUs (AMD EPYC).", "PBEsol test for moments, in VASP, 3 runs (200 atoms): 2,073 to 2,681 s each on 32 vCPUs (Intel Xeon).", "PBEsol relaxation, in VASP, 8 runs (200 atoms): 414 to 5,510 s each on 32 vCPUs (AMD EPYC, Intel Xeon).", "r²SCAN single point with optical matrix elements, in VASP, 6 runs (200 atoms): 2,181 to 6,044 s each on 32 vCPUs (AMD EPYC).", "PBEsol single point with optical matrix elements, in VASP, 6 runs (200 atoms): 1,168 to 3,595 s each on 32 vCPUs (AMD EPYC).", "LDA single point with optical matrix elements, in VASP, 6 runs (200 atoms): 1,130 to 6,024 s each on 32 vCPUs (AMD EPYC)."]}